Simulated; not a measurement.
{"formula": "Mn2CrSbO6", "space_group": "P2_1/c", "property": "surface energy and band edges", "of": {"face": "(0 0 1)", "terminations": ["Mn2O2, with 2 O at 1.42 Å beneath it as cut", "2 O, with CrSb at 0.48 Å beneath it as cut"]}, "method": {"name": "r²SCAN+U (U = 1.7 eV on Mn and 1 eV on Cr) on a slab, with HSE06 for the band edges that are marked so", "program": "dft", "known_error": "Magnets with a gap are untested, and on ten faces of other crystals ionisation energies were on average 0.8 eV too low in r²SCAN and 0.4 eV off in HSE06, and up to 1.7 and 1.1 too low. No slab in those tests had a U."}, "notes": ["The slab was started in the crystal's magnetic order, and no other was tried at the face.", "The band edges are the crystal's own, and leave out the face's states in the gap, which either side may hold.", "The moments are sizes, for each element's outermost atoms, however deep those lie. Each is within a sphere whose radius is about 0.4 of its atom's shortest bond, so a change in that bond at the face changes the value by that alone.", "The cut breaks 14.2 Mn–O (2.14 to 2.53 Å), 3.6 Cr–O (2.03 Å) and 3.6 Sb–O (2.00 Å) bonds per nm², besides 7.1 Mn–O (2.66 to 2.75 Å) contacts, for the two new faces together.", "The slab's two sides differ, so its energy and stress are their means, and any pair of numbers is in the order of the terminations.", "With a U, the d or f electrons at a face may have several states, and no other was sought.", "The slab is bare and stoichiometric. A learned potential (PET-OMat) chose its cut and starting positions, from which r²SCAN+U relaxed it, with its middle held. A reconstruction may have been missed.", "The values leave out spin–orbit coupling.", "The remaining notes are on the crystal's structure and ground state.", "In our tests on oxides, the gap in r²SCAN with a U missed measured ones by 0.5 eV on average, and was about as often too wide as too narrow.", "r²SCAN+U can choose the wrong magnetic order, or give one to a crystal that really has none."], "structure": {"cell": {"a": 5.225, "b": 5.375, "c": 9.17, "beta": 124.25}, "sites": [["Mn", "4e", 0.2334, 0.0517, 0.7471], ["Cr", "2a", 0, 0, 0], ["Sb", "2d", 0.5, 0, 0.5], ["O", "4e", 0.1291, 0.1915, 0.4395], ["O", "4e", 0.2472, 0.694, 0.4344], ["O", "4e", 0.3714, 0.0543, 0.2512]], "relaxed_in": "r²SCAN+U (U = 1.7 eV on Mn and 1 eV on Cr)", "starting_structure": "a measured one from the Crystallography Open Database", "slab": {"atoms": 120, "thickness_A": 22.7, "surface_cell": {"a": 5.37, "b": 10.45, "gamma": 90.0}}}, "values": {"mean_surface_energy_J_per_m2": 1.39, "ionisation_energy_eV": [5.14, 5.73], "electron_affinity_eV": [2.73, 3.33], "ionisation_energy_hse06_eV": [5.8, 6.37], "electron_affinity_hse06_eV": [2.26, 2.83], "filled_surface_states_above_valence_top_eV": 0.55, "empty_surface_states_below_conduction_bottom_eV": 0.84, "mean_tensile_surface_stress_averaged_over_directions_N_per_m": 0.8, "outer_atoms_move_out_from_slab_middle_A": [{"Mn": -0.2, "O": -0.04}, {"O": -0.01}], "moment_within_spheres_of_topmost_atoms_μB": [{"Mn": 3.99, "Cr": 2.38}, {"Mn": 4.22, "Cr": 2.36}], "their_moment_within_spheres_in_the_crystal_μB": [{"Mn": 4.21, "Cr": 2.43}, {"Mn": 4.21, "Cr": 2.43}]}, "ground_state": {"method": "r²SCAN+U", "program": "dft", "energy_above_hull_meV_per_atom": 31, "magnetic_order": "antiferromagnetic"}, "notes_on_the_results": {"notes": ["Another cut of this face gives 1.39 J/m²."]}, "run_times": {"this_property": ["The learned potential PET-OMat, first guess at the structure, which DFT may not use (40 atoms): 8 s on 4 vCPUs (AMD EPYC).", "The learned potential PET-OMat, screening and relaxations of candidate slabs, 4 runs: from 2.3 min (at most 96 atoms, 1 face) to 11 min (at most 200 atoms, 10 faces) on 16 vCPUs (AMD EPYC), summing to 21 min.", "r²SCAN+U relaxation in a fixed cell, 8 runs (spin-polarised, cell with vacuum): from 97 s (80 atoms, 4 k-points, 6 steps) to 9.3 min (240 atoms, 3 k-points, 8 steps) on 16 vCPUs (AMD EPYC), summing to 43 min.", "r²SCAN+U single point, 15 runs (spin-polarised): from 21 s (40 atoms, 45 k-points) to 6.0 min (240 atoms, 4 k-points, cell with vacuum) on 16 vCPUs (AMD EPYC), summing to 36 min.", "r²SCAN+U single point (40 atoms, 32 k-points, spin-polarised): 1.7 min on 4 vCPUs (Intel Xeon Platinum 8488C).", "r²SCAN+U single point with band energies, 6 runs (spin-polarised): from 16 s (40 atoms, 16 k-points, bands at 1 k-point) to 22 min (240 atoms, 4 k-points, bands at 13 k-points, cell with vacuum) on 16 vCPUs (AMD EPYC), summing to 61 min.", "HSE06 single point with band energies (40 atoms, 16 k-points, bands at 2 k-points, spin-polarised): 78 s on 32 vCPUs (AMD EPYC).", "HSE06 single point, 2 runs (160 atoms, 3 k-points, spin-polarised, cell with vacuum): 7.1 to 12 min each on 32 vCPUs.", "HSE06 single point, 3 runs (80 atoms, spin-polarised, cell with vacuum): from 5.3 min (4 k-points) to 8.9 min (6 k-points) on 16 vCPUs (AMD EPYC), summing to 22 min.", "r²SCAN+U single point, 2 runs (spin-polarised): 81 s (40 atoms, 32 k-points) and 3.2 min (80 atoms, 8 k-points, cell with vacuum) on 4 vCPUs.", "r²SCAN+U single point (80 atoms, 8 k-points, spin-polarised, cell with vacuum): 79 s on 16 vCPUs (AMD EPYC).", "r²SCAN+U relaxation in a fixed cell, 2 runs (80 atoms, 6 k-points, spin-polarised, cell with vacuum): 1.8 min (5 steps) and 5.8 min (7 steps) on 16 vCPUs (AMD EPYC).", "Together these used 63 vCPU-hours.", "These runs were for 5 cuts of its faces together."]}}